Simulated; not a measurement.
{"formula": "K2LiAsBr6", "space_group": "R-3", "property": "refractive index and optical absorption", "method": {"name": "r²SCAN+rVV10 by independent particles, moved to HSE06's gap, without excitons, local fields, phonons or spin–orbit coupling", "program": "dft", "known_error": "In our tests on 54 crystals with direct gaps over 1.2 eV, it missed the refractive index measured below the gap by 3% on average, while Abbe numbers were about a quarter too high, and absorption near the edge was often only half the measured."}, "notes": ["The onsets share the error of HSE06's gap. In our tests on 150 semiconductors to which it gave 1 to 4 eV, HSE06 missed the measured gap by 0.3 eV on average, and was up to about 1 eV too narrow in ionic ones.", "Coordinates of k are in the reciprocal axes of the conventional cell.", "The remaining notes are on the crystal's structure and ground state.", "The gap of a halide in r²SCAN+rVV10 is typically 25 to 35% too narrow, by our tests."], "values": {"refractive_index_at_long_wavelengths": 2.11, "electronic_permittivity": 4.44, "refractive_index_at_589_nm": 2.24, "refractive_index_at_589_nm_by_polarisation": {"across c": 2.24, "along c": 2.25}, "birefringence_at_long_wavelengths": 0.001, "birefringence_at_589_nm": 0.013, "abbe_number": 10, "onset_of_direct_absorption_at_1_per_μm_eV": 3.56, "onset_above_band_gap_eV": 0.27, "onset_of_direct_absorption_at_10_per_μm_eV": 3.65, "direct_absorption_at_589_nm_per_μm": 0, "efficiency_of_an_ideal_solar_cell_0.5_μm_thick_by_direct_absorption_percent": 0.9}, "structure": {"cell": {"a": 7.52, "c": 17.76}, "sites": [["K", "6c", 0, 0, 0.2483], ["Li", "3a", 0, 0, 0], ["As", "3b", 0, 0, 0.5], ["Br", "18f", 0.0074, 0.4365, 0.2508]], "relaxed_in": "r²SCAN+rVV10", "starting_structure": "a calculated one from the Alexandria database"}, "ground_state": {"method": "r²SCAN+rVV10", "program": "dft", "energy_above_hull_meV_per_atom": 30, "magnetic_order": "none"}, "notes_on_the_results": {"notes": ["Every transition is moved up by 0.50 eV, which makes the least direct gap 3.56 eV, as in HSE06. The band gap in HSE06 is 3.30 eV, and without phonons nothing is absorbed between the two.", "The transition across r²SCAN+rVV10's least direct gap, at the zone-boundary point k = (0, 0, 1.5), is allowed: its Kane energy 2|p|²/m is 1.25 eV, as a mean over polarisations (0.00 across c and 3.7 along c).", "The polarisations' onsets lie close together: their spread, from where one reaches 1 per μm to where all do, is 0.05 eV.", "Up to 11 eV, the mean ε₂, smoothed by 0.1 eV, has peaks of 7.3 at 4.2 eV, 6.3 at 5.1 eV and 6.1 at 8.9 eV.", "The remaining notes are on the crystal's structure and ground state.", "The crystal's relaxation began in space group R3 with 10 atoms in the primitive cell, and ended within 0.03 Å of the higher symmetry of space group R-3."]}, "run_times": {"this_property": ["HSE06 single point with band energies (10 atoms, 3×3×3 k-mesh, bands at 3 k-points): 10 s on 16 vCPUs (AMD EPYC).", "r²SCAN+rVV10 single point with independent-particle optics (10 atoms, 4×4×4 k-mesh, 91 bands, k·p interpolation between the k-points): 46 s on 4 vCPUs (Intel Xeon).", "r²SCAN+rVV10 single point with independent-particle optics (10 atoms, 4×4×4 k-mesh, 1 k-point for the optics, 23 empty bands): 30 s on 4 vCPUs (Intel Xeon).", "Together these used 7.7 vCPU-minutes."]}}